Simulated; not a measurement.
{"formula": "Ba4PdTi2O10", "space_group": "Cmce", "property": "refractive index and optical absorption", "method": {"name": "r²SCAN by independent particles, moved to HSE06's gap, without excitons, local fields, phonons or spin–orbit coupling", "program": "dft", "known_error": "In our tests on 54 crystals with direct gaps over 1.2 eV, it missed the refractive index measured below the gap by 3% on average, while Abbe numbers were about a quarter too high, and absorption near the edge was often only half the measured."}, "notes": ["If this gap lies between the filled and the empty d levels of Pd, excitations within that shell can absorb light far below it.", "The onsets share the error of HSE06's gap. We have no test on such crystals, and in our tests on nine compounds of Pd, Pt or Ir without moments, none an oxide, fluoride or chloride, HSE06 missed the measured gap by 0.3 eV on average, either way.", "Coordinates of k are in the reciprocal axes of the conventional cell.", "The remaining notes are on the crystal's structure and ground state.", "In our tests on compounds of Rh, Ir, Pd, Pt or Au with oxygen or a halogen, the gap in r²SCAN was typically 30 to 50% narrower than HSE06's, which may itself be too wide."], "values": {"refractive_index_at_long_wavelengths": 2.14, "electronic_permittivity": 4.57, "refractive_index_at_589_nm": 2.21, "refractive_index_at_589_nm_by_polarisation": {"along a": 2.15, "along b": 2.26, "along c": 2.22}, "birefringence_at_long_wavelengths": 0.093, "birefringence_at_589_nm": 0.107, "abbe_number": 21, "onset_of_direct_absorption_at_1_per_μm_eV": 3.78, "onset_above_band_gap_eV": 0.17, "onset_of_direct_absorption_at_10_per_μm_eV": 4.23, "direct_absorption_at_589_nm_per_μm": 0, "efficiency_of_an_ideal_solar_cell_0.5_μm_thick_by_direct_absorption_percent": 0.3}, "structure": {"cell": {"a": 5.783, "b": 13.387, "c": 13.096}, "sites": [["Ba", "8f", 0, 0.0313, 0.3599], ["Ba", "8f", 0, 0.2348, 0.1036], ["Pd", "4a", 0, 0, 0], ["Ti", "8f", 0, 0.1356, 0.845], ["O", "8e", 0.25, 0.3768, 0.25], ["O", "8f", 0, 0.0353, 0.1502], ["O", "8f", 0, 0.2312, 0.3539], ["O", "16g", 0.2253, 0.1079, 0.962]], "relaxed_in": "r²SCAN", "starting_structure": "a guess, made by putting other elements into another crystal's structure, and relaxing or resizing it with learned potentials"}, "ground_state": {"method": "r²SCAN", "program": "dft", "energy_above_hull_meV_per_atom": 0, "magnetic_order": "none"}, "notes_on_the_results": {"notes": ["Every transition is moved up by 1.29 eV, which makes the least direct gap 3.61 eV, as in HSE06. That is also its band gap.", "The transition across r²SCAN's least direct gap, at the zone-boundary point k = (0, 1, 0), is forbidden or nearly so: its Kane energy 2|p|²/m is under 0.01 eV. The first transition at that point whose mean Kane energy is 1 eV or more lies 0.80 eV higher.", "Some polarisation reaches 1 per μm at 3.75 eV, and at 3.88 eV all of them do, a spread of 0.13 eV. By axis, it is first reached at 3.86 eV along a, 3.75 eV along b and 3.88 eV along c.", "Up to 11 eV, the mean ε₂, smoothed by 0.1 eV, has peaks of 5.6 at 6.0 eV, 4.8 at 7.0 eV and 4.6 at 9.5 eV."]}, "run_times": {"this_property": ["HSE06 single point with band energies (34 atoms, 24 k-points, bands at 3 k-points): 46 s on 32 vCPUs (AMD EPYC).", "r²SCAN single point with independent-particle optics (34 atoms, 48 k-points, 24-point k-mesh for the optics, 318 bands, k·p interpolation between the k-points): 3.3 min on 4 vCPUs (AMD EPYC).", "r²SCAN single point with independent-particle optics (34 atoms, 48 k-points, 1 k-point for the optics, 119 empty bands): 28 s on 16 vCPUs (AMD EPYC).", "Together these used 45 vCPU-minutes."]}}